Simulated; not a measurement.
{"formula": "Sn2O(CN2)", "space_group": "Pccn", "property": "point defect", "of": {"defect": "N vacancy"}, "method": {"name": "HSE06 supercell at one k-point, with the atoms held where r²SCAN left them after a search in PBEsol, and corrected for its size", "program": "VASP 6.6.1, with our DFT code for the band gap and the permittivities, and pydefect 0.10.1 for the correction", "known_error": "Seven anion vacancies' levels were 0.5 eV from measured ones on average."}, "notes": ["Charges from +3 to −3 were calculated, in a supercell of 96 atoms whose images lie 11.1 Å apart. There, at one mean-value k-point, away from Γ, VASP relaxed 13 defect structures with PBEsol, and then, with r²SCAN, the best at each charge that the defect held. A relaxation stops, often at its first step in the second functional, once it is predicted to gain under 4 meV more in the first or 8 meV in the second, and that gain is counted. One that runs out of steps may have up to 50 meV left. The size correction (after Kumagai and Oba) uses a static permittivity of 12 to 69 by axis.", "VASP then ran HSE06 on four of the defect's structures and on the perfect cell, with the atoms held. Those are the states that were stable in r²SCAN or might become so, and the hybrid hasn't tested any other charge. The valence-band top is the perfect cell's highest level, moved by r²SCAN's step from its k-point to the true top, and the gap of 2.0 eV is HSE06's by our DFT code. These values leave out spin–orbit coupling, which hardly changes the ground state's gap.", "Only the nearest neighbours are listed, so longer bonds may be left out.", "The remaining notes are on the crystal's structure and ground state.", "The gap in r²SCAN is typically 20 to 30% too narrow, by our tests."], "caution": "Some of these results are doubtful; see the notes after them.", "structure": {"cell": {"a": 5.46, "b": 13.506, "c": 5.561}, "sites": [["Sn", "8e", 0.0476, 0.1505, 0.4651], ["C", "4a", 0, 0, 0], ["O", "4c", 0.25, 0.25, 0.2504], ["N", "8e", 0.1231, 0.0665, 0.0874]], "relaxed_in": "r²SCAN", "starting_structure": "a calculated one from the Materials Cloud three-dimensional crystals database, as copied in the data set Massive Atomic Diversity"}, "values": {"host_band_gap_eV": 2.0, "stable_charges": null, "transition_levels": [{"charges": "+1/-1", "above_valence_band_eV": null, "below_conduction_band_eV": null}, {"charges": "-1/-3", "above_valence_band_eV": null, "below_conduction_band_eV": null}]}, "ground_state": {"method": "r²SCAN", "program": "our DFT code", "energy_above_hull_meV_per_atom": 78, "magnetic_order": "none"}, "notes_on_the_results": {"notes": ["As the Fermi level rises through the gap, the defect's charge seems to go from +1 to −1, then −3. (+1/−1) isn't settled: at a charge of 0, the search for a trapped electron found only one that has at most a quarter of its orbital on any one atom, and whose depth this method can't give. Such a carrier can still be a small polaron that one atom shares with its neighbours. By r²SCAN or r²SCAN+rVV10, with the self-interaction taken out, most that we examined had over two thirds of their orbital on seven atoms. Whatever that state's energy, the charges +1 and −1 cross 1.66 eV above the valence-band top and 0.33 eV below the conduction-band bottom, so the donor level is at least that deep. The charge of −1 may not be stable at all, since the state at a charge of 0 may lie lower. (−1/−3) isn't settled, and came out 1.75 eV above the valence-band top and 0.25 eV below the conduction-band bottom. It takes more than one electron at once, but there the charge −2 lies 0.05 eV higher, so near that a negative U isn't shown.", "Counting from the valence-band top, the study from r²SCAN's energies, in the same gap, has (+1/−1) unsettled at 1.57 eV; (−1/−3) at 1.68 eV. Not all of that study's levels are settled.", "At a charge of +1, its nearest C (at first 1.22 Å away) moves about 0.45 Å inwards. At a charge of −1, its nearest C (at first 1.22 Å away) moves about 0.55 Å inwards. At a charge of −3, one Sn atom nearby moves 1.0 Å, and then has 1 O at 2.20 Å and 1 C at 2.24 Å, while one other Sn atom moves 0.6 Å towards the site.", "At a charge of +1, HSE06 leaves a force of 1.4 eV/Å, net of any in the perfect cell, on an atom, so that state might gain up to some tenths of an eV by relaxing.", "That near the conduction-band bottom, and at so high a charge, (−1/−3) may not lie in the gap at all, given the error of the correction for the cell's size."]}, "run_times": {"this_property": ["Our DFT code, r²SCAN single point (24 atoms, 24 k-points): 17 s on 4 vCPUs (AMD EPYC).", "Our DFT code, HSE06 single point with band energies (24 atoms, 24 k-points, bands at 3 k-points): 3.6 min on 16 vCPUs (AMD EPYC).", "Our DFT code, r²SCAN single point with band energies (24 atoms, 64 k-points, bands at 4 k-points): 27 s on 4 vCPUs (AMD EPYC).", "Our DFT code, r²SCAN DFPT Γ-point phonons, permittivity and Born charges with their ground state (24 atoms, 40 k-points, further k-points of its own for the field's response): 1.8 min on 16 vCPUs (AMD EPYC).", "Our DFT code, r²SCAN DFPT Γ-point phonons with their ground state (24 atoms, 168 k-points): 3.5 min on 16 vCPUs (AMD EPYC).", "pydefect, finite-size charge corrections, 21 runs: 2 to 4 s each on 4 vCPUs (AMD EPYC), summing to 61 s.", "Its runs, timed or not, include those on the perfect crystal, and the semilocal search for the defect's structures."]}}